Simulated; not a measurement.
{"formula": "AcMgGeBr", "space_group": "R-3m", "property": "relaxed structure and formation energy", "method": {"name": "r²SCAN+rVV10", "program": "dft", "known_error": "On layered crystals in our tests, it missed measured formation enthalpies by 0.08 eV per atom and volumes by 1.9% on average."}, "notes": ["The values with spin–orbit coupling rest on a further run, with no atom moved. All the others leave it out.", "The hull is built from a list of measured and predicted phases of these elements, in the same method. Most of those were relaxed by a learned potential and then loosely by DFT, which in a few left the potential's cell as it was.", "Our list of phases has no other structure of this formula, so none was compared.", "Actinium has no stable isotope, so this crystal is radioactive.", "The gap in r²SCAN+rVV10 is typically 20 to 30% too narrow, by our tests."], "structure": {"cell": {"a": 4.559, "c": 40.787}, "sites": [["Ac", "6c", 0, 0, 0.0869], ["Mg", "6c", 0, 0, 0.3108], ["Ge", "6c", 0, 0, 0.3786], ["Br", "6c", 0, 0, 0.2013]], "relaxed_in": "r²SCAN+rVV10", "before_relaxation": {"source": "a calculated one from the Alexandria database", "space_group": "R-3m", "cell": {"a": 4.582, "c": 43.09}, "sites": [["Ac", "6c", 0, 0, 0.0826], ["Mg", "6c", 0, 0, 0.3117], ["Ge", "6c", 0, 0, 0.3766], ["Br", "6c", 0, 0, 0.2076]]}}, "values": {"formation_energy_eV_per_atom": -1.239, "energy_above_hull_meV_per_atom": 1, "cohesive_energy_eV_per_atom": 4.04, "band_gap_eV": 1.13, "gap_is_direct": false, "least_direct_gap_eV": 1.3, "density_g_per_cm3": 5.48, "volume_Å3_per_atom": 30.59, "magnetic_order": "none", "formation_energy_with_spin_orbit_eV_per_atom": -1.235, "band_gap_with_spin_orbit_eV": 1.09, "least_direct_gap_with_spin_orbit_eV": 1.3, "dimensions_of_bonding": 2, "is_polar": false, "nearest_neighbours_Å": {"Mg–Ge": 2.76, "Ac–Ge": 3.13, "Ac–Br": 3.21}, "neighbours": {"Ac": "3 Ge at 3.13 Å and 3 Br at 3.21 Å", "Mg": "4 Ge (1 at 2.76 and 3 at 2.79 Å) and 3 Mg at 3.21 Å", "Ge": "4 Mg (1 at 2.76 and 3 at 2.79 Å) and 3 Ac at 3.13 Å", "Br": "3 Ac at 3.21 Å [BrAc₃ trigonal pyramid]"}, "shortest_distances_of_other_pairs_Å": {"Ac–Mg": 3.72}, "lowest_mixture_of_other_formulas": [{"formula": "Ac4Mg5Ge6", "space_group": "Cmc2_1", "share_of_atoms": 0.625, "formation_energy_eV_per_atom": -0.708, "structure_is_by_analogy": true}, {"formula": "AcBr3", "space_group": "P6_3/m", "share_of_atoms": 0.333, "formation_energy_eV_per_atom": -2.394, "structure_is_from": "the Materials Project"}, {"formula": "Mg", "share_of_atoms": 0.042}], "energy_above_that_mixture_meV_per_atom": 1}, "notes_on_the_results": {"notes": ["DFT reaches this structure both by itself and after a learned potential has taken the relaxation's first steps. No distortion of lower symmetry was looked for, except any that an order of spins or orbitals brings, so the crystal may be unstable against one.", "Through its 3 Br, Ac shares corners with 6 Ac (Ac–Br–Ac 90°). That count leaves out Mg and Ge.", "The strongest bonds, judged by their lengths, form layers, and the shortest contact between those is Br–Br at 3.86 Å.", "The formation energy is relative to fcc Ac, hcp Mg, diamond Ge and solid Br₂.", "No moments survive from a start with parallel spins.", "The band gap is indirect, from Γ to the zone-boundary point k = (0.5, 0, 0.5). The least direct gap lies at the zone-boundary point k = (0.5, 0, 0.5). Here k is in the reciprocal axes of the conventional cell."]}, "run_times": {"relaxation_and_ground_state": ["The learned potential PET-MAD, first guess at the structure, which DFT may not use (8 atoms): 13 s on 4 vCPUs (Intel Xeon).", "r²SCAN+rVV10 single point, 3 runs (8 atoms, 49 k-points): from 16 s to 50 s (spin-polarised) on 4 vCPUs, summing to 1.8 min.", "r²SCAN+rVV10 relaxation, 2 runs (8 atoms): 56 s (25 k-points, 5 steps) and 2.6 min (49 k-points, 10 steps) on 4 vCPUs.", "r²SCAN+rVV10 relaxation (8 atoms, 169 k-points, 7 steps): 53 s on 16 vCPUs (Intel Xeon).", "r²SCAN+rVV10 single point with band energies, 2 runs (8 atoms, 49 k-points): 18 s (bands at 42 k-points) and 31 s (bands at 40 k-points) on 4 vCPUs.", "r²SCAN+rVV10+SOC single point with band energies (8 atoms, 49 k-points, bands at 8 k-points): 24 s on 16 vCPUs (AMD EPYC).", "Together these used 46 vCPU-minutes."]}}